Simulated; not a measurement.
{"formula": "LiAgUTe3", "space_group": "Cmcm", "property": "electric field gradients and quadrupole couplings", "method": {"name": "r²SCAN+rVV10", "program": "dft", "known_error": "In our tests on 74 crystals, none a known magnet or with a U, 83 quadrupole couplings lay typically 10% from the measured ones, but small ones can be far off, and in four salts with nearly degenerate d orbitals Fe's Mössbauer splittings were mostly 1.6 to 3 times too large."}, "notes": ["The gradients are for atoms at rest. Vzz is the tensor's principal value of largest size. A coupling is the size of eQVzz/h, for the isotope's tabulated quadrupole moment Q (Stone, IAEA, INDC(NDS)-0833, 2021). A site's number counts its element's sites in the structure's order.", "Spin–orbit coupling is left out, which can move the gradients at and beside U and Te. In our tests it moved some heavy elements' by next to nothing, and Bi's in Bi₂Se₃ by over half.", "The gradients are those of the magnetic state, whose order, uneven filling of the orbitals or slight distortion can give a site a gradient or an asymmetry that the structure's symmetry forbids. Where it makes a site's atoms differ, the largest is given. An NQR line leaves out the hyperfine field of that order, which would split it.", "The remaining notes are on the crystal's structure and ground state.", "A partly filled 5f shell has several states in r²SCAN, and a calculation can end in one that is up to 0.1 eV per atom above the lowest, with another gap and another ranking of the magnetic orders.", "The ground state's moments on uranium are the spins alone, without the orbital moments that spin–orbit coupling brings. The real moments on uranium, and their order, may be quite different, or they may vanish.", "r²SCAN+rVV10 can choose the wrong magnetic order, or give one to a crystal that really has none."], "caution": "Some of these results are doubtful; see the notes after them.", "structure": {"cell": {"a": 4.275, "b": 14.579, "c": 11.294}, "sites": [["Li", "4c", 0, 0.187, 0.25], ["Ag", "4c", 0, 0.5251, 0.25], ["U", "4a", 0, 0, 0], ["Te", "4c", 0, 0.9054, 0.25], ["Te", "8f", 0, 0.3549, 0.5625]], "relaxed_in": "r²SCAN+rVV10", "starting_structure": "a calculated one from the Open Quantum Materials Database"}, "values": {"sites": {"Li": {"Vzz_1e21_V_per_m2": 0.092, "asymmetry": 0.09, "Vzz_axis": "along b", "isotope": "7Li", "quadrupole_coupling_size_MHz": 0.089, "highest_NQR_line_MHz": 0.044}, "Ag": {"Vzz_1e21_V_per_m2": 0.26, "asymmetry": 0.86}, "U": {"Vzz_1e21_V_per_m2": null}, "Te1": {"Vzz_1e21_V_per_m2": -14.7, "asymmetry": 0.53}, "Te2": {"Vzz_1e21_V_per_m2": 17.7, "asymmetry": 0.4}}}, "ground_state": {"method": "r²SCAN+rVV10", "program": "dft", "energy_above_hull_meV_per_atom": 66, "magnetic_order": "antiferromagnetic"}, "notes_on_the_results": {"notes": ["In 10²¹ V/m², Vzz comes out as +16.6 (asymmetry 0.12) at U. That isn't given as a value, since the f shell may be partly filled, and this calculation can't be relied on for which of its orbitals are filled.", "Where the asymmetry is near 1, Vzz's sign and axis say little.", "The remaining notes are on the crystal's structure and ground state.", "The ground state's band edges weren't searched for again with spin–orbit coupling, so its gap with that may be too wide.", "In r²SCAN+rVV10, a gap as narrow as this crystal's is often half the real one, or less."]}, "run_times": {"this_property": ["r²SCAN+rVV10 single point with electric field gradients (24 atoms, 72 k-points, spin-polarised): 5.2 min on 16 vCPUs (Intel Xeon)."]}}